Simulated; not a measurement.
{"formula": "HgH2F5", "space_group": "P1", "property": "a calculation that gave no result", "of": {"calculation": "magnetocrystalline anisotropy", "settings": {"functional": "r2SCAN", "self-consistent": false}}, "method": {"name": "magnetocrystalline anisotropy, for the crystal as relaxed in r²SCAN+rVV10", "program": "dft"}, "notes": ["The remaining notes are on the crystal's structure and ground state.", "r²SCAN+rVV10 can choose the wrong magnetic order, or give one to a crystal that really has none."], "caution": "The crystal's structure or ground state is in some doubt; see the notes after the results.", "structure": {"cell": {"a": 4.906, "b": 5.049, "c": 5.038, "alpha": 70.43, "beta": 60.39, "gamma": 60.02}, "sites": [["Hg", "1a", 0, 0, 0], ["H", "1a", -0.003, 0.5063, 0.5009], ["H", "1a", 0.6061, 0.6741, 0.1182], ["F", "1a", 0.1106, 0.2327, 0.5512], ["F", "1a", 0.2893, 0.5958, 0.8305], ["F", "1a", 0.5233, 0.9036, 0.0519], ["F", "1a", 0.6977, 0.3819, 0.2241], ["F", "1a", 0.8908, 0.7573, 0.4589]], "relaxed_in": "r²SCAN+rVV10", "starting_structure": "a calculated one from the Alexandria database"}, "ground_state": {"method": "r²SCAN+rVV10", "program": "dft", "energy_above_hull_meV_per_atom": 81, "magnetic_order": "antiferromagnetic", "kind_of_order_is_decided_in_this_method": false}, "notes_on_the_results": {"notes": ["The anisotropy is not settled, since second variation couldn't be solved, and self-consistent runs alone aren't made for an order of so low a symmetry. The finest k-mesh has 90 points, with a smearing of 0.05 eV.", "The remaining notes are on the crystal's structure and ground state.", "The magnetic order is undecided, since the lowest states are too close to rank with confidence.", "The gap depends on the order: in r²SCAN+rVV10 and on the same k-points, another state, with a net moment of 1.0 μB per formula unit, has a gap that is 0.16 eV narrower.", "At its size, the gap in r²SCAN+rVV10 is typically 20 to 40% too narrow, by our tests, and can be under half the real one."]}, "run_times": {"this_calculation": ["r²SCAN single point with force-theorem magnetic anisotropy, stopped by an error (16 atoms, 90 k-points, spin-polarised): 34 s on 16 vCPUs (Intel Xeon).", "r²SCAN single point (16 atoms, 90 k-points, spin-polarised): 24 s on 16 vCPUs (Intel Xeon).", "pymatgen, Ewald sums of magnetic dipoles: 1 s on 4 vCPUs (AMD EPYC).", "Together these used 16 vCPU-minutes."]}}